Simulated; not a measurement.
{"formula": "Y3Co2In3", "space_group": "C2/m", "property": "orbital make-up of the electronic states", "method": {"name": "r²SCAN, with Löwdin's projections of the states", "program": "our DFT code", "known_error": "In our tests on 61 crystals, our DFT code and VASP agreed within 0.05 eV on a centre and 1 point on a share nine times in ten, but another choice of orbitals often changes a share by 10 to 60% of itself, and typically moves a centre by 0.1 eV, or by 0.3 for an early metal's d and 0.7 for a metal's p."}, "notes": ["Our DFT code projects the states on free atoms' orbitals, made orthogonal by Löwdin's method, and our own script averages over energy, so counts and shares are approximate.", "A shell's centre is the mean energy of the middle 80% of its filled states, over all its element's atoms, and its marks are the means around their 10% and 90% points. Its count includes its share of the bonds, so a formally empty shell has one too.", "Energies are from the Fermi level, and states are counted down to −12 eV, or −17 for Y 4d, In 5s and In 5p. A shell may have gaps between its marks, so its centre is a mean and needn't be a level. Weight in a distant band can pull a mark far out, and the centre too.", "Densities of states are of both spins, and are converged to about 5%, except beside narrow peaks and in dips. Those at the Fermi level are averaged over about 0.1 eV, so beside a steep edge they take in its tail.", "The rest of the states lies in shells that aren't named, such as most elements' outer s, or in no orbital, as between the atoms. Most metals' empty p shells aren't projected on, so their neighbours' counts and shares take in part of that weight.", "The d shell of Y is wide enough to take in part of the neighbours' states, so its weight in the filled states and at the Fermi level can be too high.", "These states are calculated without spin–orbit coupling, which would split In 5p.", "The remaining notes are on the crystal's structure and ground state.", "r²SCAN puts the magnetic metals Cr, Fe and Co too low in energy beside many of their compounds, so one that has been made can seem unstable, most of all where that element is among its competing phases.", "r²SCAN can give a metal moments that are too large, or that the real one lacks, and can choose the wrong order."], "caution": "The crystal's structure or ground state is in some doubt; see the notes after the results.", "values": {"filled_shells": {"Y 4d": {"electrons_per_atom": 2.1, "centre_eV": -2.02, "lower_mark_eV": -5.5, "upper_mark_eV": -0.3}, "Co 3d": {"electrons_per_atom": 7.8, "centre_eV": -2.29, "lower_mark_eV": -3.7, "upper_mark_eV": -0.9}, "In 5s": {"electrons_per_atom": 1.2, "centre_eV": -6.01, "lower_mark_eV": -7.6, "upper_mark_eV": -2.8}, "In 5p": {"electrons_per_atom": 2.4, "centre_eV": -2.39, "lower_mark_eV": -5.4, "upper_mark_eV": -0.6}}, "states_at_the_fermi_level_per_eV_per_atom": 0.48, "mean_states_per_eV_per_atom_in_ranges_from_the_fermi_level": {"−1.5 to 0 eV": 0.78, "−0.3 to 0 eV": 0.53, "0 to 0.3 eV": 0.57, "0 to 1.5 eV": 0.78}, "shares_at_the_fermi_level_percent": {"Y 4d": 49, "Co 3d": 21, "In 5p": 20, "In 5s": 1, "the rest": 9}, "states_at_the_fermi_level_per_eV_per_atom_of_its_element": {"Y 4d": 0.62, "Co 3d": 0.4, "In 5s": 0.016, "In 5p": 0.26}}, "structure": {"cell": {"a": 17.476, "b": 4.154, "c": 5.076, "beta": 98.75}, "sites": [["Y", "2a", 0, 0, 0], ["Y", "4i", 0.162, 0, 0.5717], ["Co", "4i", 0.2298, 0, 0.0808], ["In", "2d", 0, 0.5, 0.5], ["In", "4i", 0.3655, 0, 0.9283]], "relaxed_in": "r²SCAN", "starting_structure": "a calculated one from the Alexandria database"}, "ground_state": {"method": "r²SCAN", "program": "our DFT code", "energy_above_hull_meV_per_atom": 92, "magnetic_order": "antiferromagnetic", "kind_of_order_is_decided_in_this_method": false}, "notes_on_the_results": {"notes": ["Within 1.5 eV of the Fermi level the density of states, per eV and atom and averaged over about 0.1 eV, is highest (1.12) at the lower end of that range. Within 1.5 eV of the Fermi level it is lowest (0.48) at the Fermi level.", "The remaining notes are on the crystal's structure and ground state.", "The magnetic order is undecided, since the lowest states are too close to rank with confidence."]}, "run_times": {"this_property": ["Our DFT code, r²SCAN single point with density of states (16 atoms, 324 k-points, 1,792-point k-mesh for the density of states, spin-polarised): 6.0 min on 16 vCPUs (AMD EPYC)."]}}